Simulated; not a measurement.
{"fragment": "Co(Me-amd)2", "formula": "CoC8H18N4", "covered_by": "I*, 9 in the cell, or 6.1 a nm²", "abbreviations": {"Me-amd": "N,N'-dimethylacetamidinate, C4H9N2"}, "face": "CoSi₂(111)", "about": "Part of a network of reactions for the thermal atomic layer deposition of CoSi2 on itself. The slab was cut from the crystal at rev-vdW-DF2's lattice (a = 5.349 Å), and is 10.7 Å thick, with its lowest 50% of atoms held and Si outermost. In rev-vdW-DF2 it had the lowest surface energy of 18 endings of 9 low-index faces that aren't polar, each in its smallest cell, at chemical potentials midway between those of the film's equilibria with its two neighbouring solids. In rev-vdW-DF2's tests of this slab with Cl, CO and an adatom, a finer k-mesh than the energies' moved an energy of adsorption by up to 0.02 eV (1.6%), a wider cell (where the site was the same) by 0.01 eV (1.2%), and more held layers by 0.09 eV (7.5%), where the percentages are of those energies' mean size.", "method": "Plane-wave PAW DFT in our DFT code. rev-vdW-DF2 made the structures and vibrations, from starts that learned potentials proposed, and r²SCAN+rVV10, optB88-vdW and RPBE are single points on those structures. optB88-vdW is close kin to rev-vdW-DF2, so their agreement shows little. RPBE has no dispersion, so it binds large fragments too weakly, to the slab and to each other. A star marks what is adsorbed. Energies are electronic, with no zero-point energy unless they say so. PET-MAD ran with D3 dispersion. The slab is Co48Si96, with its lowest 72 atoms held, in a cell of 1.49 nm² by 30 Å, with a dipole correction. Its k-mesh is 2×2 shifted for structures and 3×3 shifted for energies, which are extrapolated from a Gaussian smearing of 0.2 eV. Each energy had a search for lower electronic states. rev-vdW-DF2's also tested for a magnet, and the other methods have spin only where it found one. In a bond or a structure the slab's atoms are marked (s) and the layer's (l), and z is from the slab's highest atom under the layer alone. Atoms count as bonded within 1.22 times the sum of their covalent radii plus 0.1 Å, and hollows of different stacking aren't told apart. Wavenumbers are with the slab held still, so by the reduced mass the stretch of a bond to one of its atoms is too low, by up to about half where that atom is much the lighter. The layer is held still too, so the stretch of a heavy atom's bond to one of its light atoms can be several times too low. The layer's copies are spectators, and whatever the equation names is added to them. Every structure has that same count, which stay whole on the slab but are arranged anew, and its energy is taken against the layer alone, as its own search arranged it, which needn't be the lowest way. What is added can squeeze the spectators into the rest of a small cell, which can cost more than on a wide face at this coverage. Only a metal atom that is added, bare or in a complex, may bond to spectators, and not if one of its ligands is their like. Any other bond to one counts as another species, and so as another step. Whether such a layer would form, or last at a process's temperature, isn't tested here.", "the_layer_alone_in_rev-vdW-DF2": {"copies_by_their_bonds": {"I to 1 Co and 1 Si": 3, "I to 1 Si": 3, "I to 1 Co and 2 Si": 3}}, "known_errors": ["Against 9 binding energies of H, O and small molecules on Ru, Rh and Ir, derived from measurements, the mean absolute error was 0.33 eV (29% of the mean size) in rev-vdW-DF2, 0.49 (43%) in r²SCAN+rVV10, 0.33 (29%) in optB88-vdW and 0.29 (25%) in RPBE. In rev-vdW-DF2, all of them were too strong. RPBE's error is mostly that of NH₃ and two alkanes, which it binds too weakly or not at all. In rev-vdW-DF2, 7 differences between them of over 0.2 eV (0.61 on average) were 25% off, and 100% had the right sign. So rev-vdW-DF2 missed our pass mark (0.2 eV and 25%, with differences under 50% off and 85% right in sign). Trends between faces are barely tested. No measured case had a halogen, a precursor or a large ligand, or was on Mo or a compound.", "In all 26 whole reactions that were checked against tabulated enthalpies (of metal halides, carbonyls and RuO₄), all four methods put the way from the gaseous precursor to the film too far uphill, by a mean 1.6 to 1.9 eV a molecule (47% to 57% of the mean size). Their spread doesn't show this error, and how it's shared among the steps is unknown.", "That check is of clean faces. Among spectators only two values were checked, water's binding among O on Ru and CO's barrier to burning among O on Rh (with 0.44 of a layer, against the measured 0.5), and the mean absolute error was 0.18 eV (20% of the mean size) in rev-vdW-DF2, 0.33 (37%) in r²SCAN+rVV10, 0.18 (21%) in optB88-vdW and 0.27 (30%) in RPBE. These are too few for a pass.", "A lower arrangement may exist. A fragment that is no step's reactant has seldom had such a start.", "Of 161 random states and tops on covered faces, a search twice as long from another seed found one lower by over 0.1 eV for 29 (18%), by 1.12 eV at most, and only a higher one for 25. It found one for 1 of the 2 that had none.", "In 14 random cases with no spin in the narrower cells, VASP's r²SCAN+rVV10 gave the saddles' heights over their two ends within 0.008 eV of this program's on average (1.0% of their mean size), and 0.04 eV at worst."], "search": "The learned potential PET-MAD relaxed 112 starts, and then 96 changes to the lowest. The starts brought the free molecule down onto the layer or into a hole in it, or took its poses from the clean face, so a lower form may lie behind a barrier. Some were set aside, as two spectators came within bonding distance (33 starts); a spectator rose out of contact with the slab (14 starts); it broke up (1 start). Another learned potential relaxed the lowest again. DFT relaxed 4 of the proposed structures.", "reaction": "Co(Me-amd)2(g) → Co(Me-amd)2*", "its_energy_eV": {"covered": {"rev-vdW-DF2": -1.15, "r²SCAN+rVV10": -1.31, "optB88-vdW": -1.43, "RPBE": 0.16, "range": "1.59 eV, 157% of their mean size (0.28 eV without RPBE)", "signs": "differ, but only by RPBE's"}, "clean": {"rev-vdW-DF2": -4.1, "r²SCAN+rVV10": -4.21, "optB88-vdW": -4.09, "RPBE": -1.79}}, "rise_from_the_clean_face_eV": {"rev-vdW-DF2": 2.95, "r²SCAN+rVV10": 2.91, "optB88-vdW": 2.65, "RPBE": 1.95, "range": "1.00 eV, 38% of their mean size (0.30 eV without RPBE)", "signs": "agree"}, "entrance": "PET-MAD pressed the molecule through the layer onto the slab and lifted it off in several ways, and DFT relaxed only the highest point of the lowest one or two, with the height of its centre held and springs that keep its bonds from stretching far, which can raise it. A point whose layer then moved by over 0.8 Å is passed over, so the easiest way in may be lower. It lay 2.3 Å from the slab, and at -0.03 eV against the free molecule in rev-vdW-DF2. So no clear barrier over the gas was seen, but the potential may hide one further in. The layer moved by up to 0.8 Å in that relaxation, so a point further in may lie higher.", "in_rev-vdW-DF2": {"bonded": "it lies clear of the slab", "bonded_on_the_clean_face": "Co to 2 Co and 4 Si; N to 1 Si (×2)", "bonds_to_the_slab_Å": "none, and the nearest contact is 5.01 Å", "own_bonds_Å": {"Co1–N6": 1.88, "C2–N6": 1.44, "Co1–C7": 2.35, "N6–C7": 1.34, "C7–C8": 1.49, "Co1–N12": 1.89, "C7–N12": 1.33, "N12–C13": 1.44, "Co1–N21": 1.89, "C17–N21": 1.44, "Co1–C22": 2.35, "N21–C22": 1.34, "C22–C23": 1.5, "Co1–N27": 1.89, "C22–N27": 1.34, "N27–C28": 1.44}, "bader_charge_e": 0.25, "bader_charges_e": {"Co1": 1.0, "C2": 0.36, "N6": -1.13, "C7": 1.01, "C8": -0.0, "N12": -1.14, "C13": 0.37, "C17": 0.36, "N21": -1.13, "C22": 1.0, "C23": -0.0, "N27": -1.13, "C28": 0.37}, "work_function_eV": {"the_layer_alone": 4.74, "with_it": 3.84}, "moment_of_the_cell_μB": 1.32, "wavenumbers_cm-1": "23 33 41 43 56 70 73 80 87 91 93 99 104 109 117 122 148 155 206 212 219 226 230 278 294 308 351 394 505 519 529 551 555 578 589 789 795 909 917 999 1000 1062 1062 1075 1079 1081 1085 1115 1116 1137 1142 1202 1214 1343 1346 1368 1380 1393 1399 1411 1413 1416 1418 1427 1432 1434 1435 1441 1443 1444 1449 1479 1498 1512 1521 2885 2888 2890 2900 2929 2934 2935 2936 2948 2952 2989 2991 2991 2997 3003 3019 3046 3047", "to_the_nearest_spectators_Å": ["H11–I(l) 3.16", "H20–I(l) 3.29", "H16–I(l) 3.30"], "structure_Å": "Co1 0.00 0.00 5.47; C2 -1.10 -2.96 5.52; H3 -2.04 -2.63 5.06; H4 -0.75 -3.85 4.97; H5 -1.32 -3.26 6.56; N6 -0.14 -1.88 5.48; C7 1.19 -2.03 5.55; C8 1.92 -3.33 5.54; H9 2.99 -3.20 5.76; H10 1.49 -4.02 6.28; H11 1.83 -3.81 4.55; N12 1.71 -0.80 5.60; C13 3.11 -0.47 5.63; H14 3.70 -1.21 6.20; H15 3.24 0.50 6.13; H16 3.54 -0.38 4.62; C17 -3.11 0.44 5.51; H18 -3.76 1.27 5.20; H19 -3.38 0.15 6.54; H20 -3.34 -0.42 4.85; N21 -1.72 0.78 5.40; C22 -1.21 2.02 5.53; C23 -1.99 3.28 5.67; H24 -1.33 4.15 5.80; H25 -2.60 3.46 4.76; H26 -2.68 3.23 6.52; N27 0.12 1.89 5.52; C28 1.06 2.97 5.68; H29 0.91 3.77 4.93; H30 1.00 3.43 6.69; H31 2.08 2.59 5.55; I(l) 2.11 -6.18 2.49; I(l) -4.41 -2.43 2.49; I(l) 4.17 -2.44 2.11"}, "notes": ["Each method takes the free molecule at its own lowest spin, with 1 unpaired electron in rev-vdW-DF2, but 3 in r²SCAN+rVV10. On the surface they all began from rev-vdW-DF2's spin, so one that favours another may bind it too weakly, by up to several tenths of an eV.", "Co(Me-amd)2* is bound differently on the clean face (Co to 2 Co and 4 Si; N to 1 Si (×2)), so the two faces' values are of unlike states."], "doubts": ["Some of these results are doubtful; see the notes after them."], "notes_on_the_results": {"doubts": ["In rev-vdW-DF2 1 of 4 starts of Co(Me-amd)2* didn't stay as they were. The lowest of those became Co(Me-amd)* + Me-amd*, 1.96 eV above the given state, which may be short-lived."]}, "run_times": ["a search for a fragment's layers with the learned potential PET-MAD (158 atoms): 3,680 s on 16 vCPUs (AMD EPYC).", "anneals by molecular dynamics, and relaxations with a learned potential, and not DFT (153 atoms): 101 s on one shared H100.", "relaxations with a learned potential, and not DFT, 2 runs (153 to 184 atoms): 2 s each on one shared H100.", "rev-vdW-DF2 relaxation of a slab in our DFT code, 9 runs (153 to 184 atoms): 112 to 1,683 s each on 16 vCPUs (AMD EPYC, Intel Xeon).", "rev-vdW-DF2 single point on a slab in our DFT code, with a search for lower electronic states, 4 runs (153 to 184 atoms): 87 to 2,561 s each on 16 vCPUs (AMD EPYC, Intel Xeon).", "a search for a fragment's poses with the learned potential PET-MAD (175 atoms): 1,896 s on 16 vCPUs (AMD EPYC).", "a search for a fragment's poses among spectators with the learned potential PET-MAD (184 atoms): 5,899 s on 16 vCPUs (Intel Xeon).", "r²SCAN+rVV10 single point on a slab in our DFT code, with a search for lower electronic states, 2 runs (153 to 184 atoms): 340 to 370 s each on 16 vCPUs (AMD EPYC).", "optB88-vdW single point on a slab in our DFT code, with a search for lower electronic states, 2 runs (153 to 184 atoms): 192 to 306 s each on 16 vCPUs (Intel Xeon).", "RPBE single point on a slab in our DFT code, with a search for lower electronic states, 2 runs (153 to 184 atoms): 119 to 250 s each on 16 vCPUs (AMD EPYC, Intel Xeon).", "rev-vdW-DF2 single point on a slab in our DFT code, with a search for lower electronic states (184 atoms): 619 s on 32 vCPUs (Intel Xeon).", "rev-vdW-DF2 force constants of an adsorbate by finite differences in our DFT code, 6 runs (184 atoms): 1,566 to 5,077 s each on 16 vCPUs (AMD EPYC, Intel Xeon).", "r²SCAN+rVV10 single point on a slab in our DFT code, with a search for lower electronic states (184 atoms): 662 s on 32 vCPUs (AMD EPYC).", "optB88-vdW single point on a slab in our DFT code, with a search for lower electronic states (184 atoms): 428 s on 32 vCPUs (AMD EPYC).", "RPBE single point on a slab in our DFT code, with a search for lower electronic states (184 atoms): 353 s on 32 vCPUs (AMD EPYC).", "rev-vdW-DF2 relaxation with a molecule's height held in our DFT code, with the learned potential PET-MAD choosing the steps (184 atoms): 1,024 s on 16 vCPUs (Intel Xeon)."]}